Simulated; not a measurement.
{"formula": "CoSi", "space_group": "P2_13", "property": "relaxed structure and ground state", "method": {"name": "r²SCAN0", "program": "dft", "in_general": "The crystal is relaxed with density functional theory in a plane-wave PAW code, using r²SCAN0, a hybrid of r²SCAN with a quarter of exact exchange, with spin. DFT starts from a learned potential's guess (PET-MAD or PET-OMat) where that lies near the starting structure, and from the starting structure too where the guess goes far. A few collinear magnetic orders are tried wherever a moment survives, and the relaxation keeps the starting symmetry unless such an order lowers it. All this is at 0 K, for perfectly ordered crystals, without zero-point energy, spin–orbit coupling, a Hubbard U or long-range dispersion forces. Here r²SCAN relaxes each crystal first and searches its magnetic orders. r²SCAN0 then relaxes it again on a coarser k-mesh, and its energy is corrected to the usual mesh by the change that r²SCAN shows between the two. In HSE06, where we tested it, that leaves an error of about 2 meV per atom in an insulator, and up to 20 in a metal. Where both functionals give a crystal no moments and a gap of over 0.15 eV, and r²SCAN shows that the coarser mesh displaces its structure, that is corrected in the same way.", "caveats": ["The hcp Co that was compared keeps the crystal's symmetry. In our tests in HSE06, a state of its d orbitals with lower symmetry lay up to 0.11 eV per atom below that, though still above fcc Co."]}, "notes": ["r²SCAN0 began from r²SCAN's result, and ran on a coarser k-mesh. Its energy is corrected to the usual mesh by the change that r²SCAN shows between the two, which in a metal leaves it uncertain by 5 to 20 meV per atom.", "The hcp Co that was compared keeps the crystal's symmetry. In our tests in HSE06, a state of its d orbitals with lower symmetry lay up to 0.11 eV per atom below that, though still above fcc Co."], "caution": "Some of these results are doubtful; see the notes after them.", "values": {"volume_Å3_per_atom": 10.82, "density_g_per_cm3": 6.68, "formation_energy_eV_per_atom": -0.298, "band_gap_eV": 0.0, "magnetic_order": "ferromagnetic", "net_spin_moment_μB_per_formula_unit": 1.0, "largest_atomic_spin_moment_μB": 1.23}, "structure": {"cell": {"a": 4.423}, "sites": [["Co", "4a", 0.1108, 0.1108, 0.1108], ["Si", "4a", 0.4056, 0.4056, 0.4056]], "relaxed_in": "r²SCAN0", "starting_structure": "a measured one from the Crystallography Open Database", "before_relaxation": {"space_group": "P2_13", "cell": {"a": 4.438}, "sites": [["Co", "4a", 0.11, 0.11, 0.11], ["Si", "4a", 0.407, 0.407, 0.407]]}}, "measured": ["Measured at an unlisted temperature: a = 4.438 Å (Boren, Arkiv foer Kemi, Mineralogi och Geologi, A 11, 1, 1933; COD 1010036). Cells that old were often given in kX units, and so may be 0.2% too short. The relaxed volume is 1.0% smaller. In the measured cell, the relaxed fractional coordinates put every atom within 0.02 Å of its measured place."], "notes_on_the_results": {"notes": ["Relaxed CoSi: space group P2_13, 8 atoms in the primitive cell, 10.82 Å³ per atom, 6.68 g/cm³", "Neighbours: Co has 7 Si (1 at 2.26, 3 at 2.32 and 3 at 2.46 Å) and 6 Co at 2.71 Å. Si has 7 Co (1 at 2.26, 3 at 2.32 and 3 at 2.46 Å). The shortest Si–Si distance is 2.74 Å.", "Formation energy: −0.298 eV per atom, from hcp Co (space group P6_3/mmc, antiferromagnetic in the lowest state that our search found in r²SCAN0, unlike the real metal) and Si (space group Fd-3m).", "Magnetism: ferromagnetic, with a net moment of 1.00 μB per formula unit (μ₀M = 0.539 T). The moments within atomic spheres, whose radii are about 0.4 of each atom's shortest bond and so grow with it, are Co 1.23, Si −0.05 μB. r²SCAN gives smaller moments or none. These came from a start with parallel high spins in r²SCAN0, which ended 150 meV per atom below its run from r²SCAN's state, before any atom moved. Opposed spins of that size weren't tried, so they may lie lower.", "The d or f electrons can settle in several states. Started with a U on them, they end 150 meV per atom lower than from the usual start, before r²SCAN0 moves any atom, and that state is given. The U itself isn't in the result. In a magnetic alloy or element, r²SCAN0 has several states of the d orbitals, and one of lower symmetry may lie below this one. In our tests in HSE06 one did in four of eight such metals, by 0.04 to 0.21 eV per atom.", "r²SCAN had relaxed the crystal to 10.53 Å³ per atom.", "Band gap (r²SCAN0): none, so it is a metal."], "on_the_method": {"caveats": ["The U itself isn't in the result. In a magnetic alloy or element, r²SCAN0 has several states of the d orbitals, and one of lower symmetry may lie below this one. In our tests in HSE06 one did in four of eight such metals, by 0.04 to 0.21 eV per atom."]}}, "run_times": {"this_calculation": ["The learned potential PET-OMat, first guess at the structure, which DFT may not use (8 atoms): 12 s on 4 vCPUs (AMD EPYC).", "r²SCAN single point, 10 runs (8 atoms): from 6 s (128 k-points, spin-polarised) to 33 s (432 k-points, spin-polarised, light settings) on 4 vCPUs, summing to 2.5 min.", "r²SCAN single point, 4 runs (16 atoms, spin-polarised, light settings): from 9 s (6×6×6 k-mesh) to 13 s (216 k-points) on 16 vCPUs (Intel Xeon), summing to 45 s.", "r²SCAN relaxation (8 atoms, 432 k-points, 8 steps): 22 s on 4 vCPUs (Intel Xeon).", "r²SCAN0 single point, 3 runs (8 atoms, 128 k-points): from 36 s to 55 s (spin-polarised) on 16 vCPUs, summing to 2.4 min.", "r²SCAN0 relaxation (8 atoms, 128 k-points, spin-polarised, 5 steps): 2.0 min on 16 vCPUs (AMD EPYC).", "Together these used 94 vCPU-minutes."]}}